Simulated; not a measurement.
{"formula": "MgNiF5", "space_group": "C2/c", "property": "magnetic ground state among collinear orders", "method": {"name": "r²SCAN+U (U = 2.4 eV on Ni)", "program": "dft", "known_error": "On oxides and halides with a U in our tests, it told rightly whether a magnet has a net moment or is an antiferromagnet in 158 of 184, missed measured ordered moments by 0.3 μB on average, and gave an order to 10 of 11 that really have none. Its competing phases and elements may have used any of our builds. Put on one zero, their energies agreed within 0.13 meV per atom in nine of ten, but about one magnetic run in fifty ended in another state."}, "notes": ["The moments are spins alone, and a site's is that within a sphere whose radius is about 0.4 of its atom's shortest bond.", "In our tests on five chlorides and bromides, the gap in r²SCAN with a U was up to 1.5 eV too narrow. We have tested no fluoride, whose gap may be several eV too narrow."], "caution": "Some of these results are doubtful; see the notes after them.", "values": {"magnetic_order": "antiferromagnetic", "kind_of_order_is_decided_in_this_method": true, "net_moment_μB_per_formula_unit": 0.0, "site_moments_μB": {"Ni": [0.91, -0.91]}, "list_of_orders": [{"order": "spins opposed in all of the Ni–Ni pairs at 3.71 Å, half at 5.06 Å, half at 5.10 Å and none at 5.87 Å", "energy_meV_per_magnetic_atom": -23}, {"order": "spins opposed in all of the Ni–Ni pairs at 3.71 Å, none at 5.06 Å, all at 5.10 Å and none at 5.87 Å", "energy_meV_per_magnetic_atom": -23}, {"order": "the ground state's order (spins opposed in all of the Ni–Ni pairs at 3.71 Å, all at 5.06 Å, none at 5.10 Å and none at 5.87 Å)", "energy_meV_per_magnetic_atom": -23}, {"order": "spins opposed in all of the Ni–Ni pairs at 3.71 Å, half at 5.06 Å, half at 5.10 Å and all at 5.87 Å", "energy_meV_per_magnetic_atom": -22}, {"order": "parallel spins", "energy_meV_per_magnetic_atom": 0}]}, "structure": {"cell": {"a": 8.341, "b": 5.854, "c": 7.425, "beta": 117.35}, "sites": [["Mg", "4e", 0, 0.466, 0.25], ["Ni", "4a", 0, 0, 0], ["F", "4e", 0, 0.122, 0.25], ["F", "8f", 0.0264, 0.3012, 0.9585], ["F", "8f", 0.2389, 0.0382, 0.6348]], "relaxed_in": "r²SCAN+U (U = 2.4 eV on Ni)", "starting_structure": "a calculated one from the Materials Project"}, "ground_state": {"method": "r²SCAN+U", "program": "dft", "energy_above_hull_meV_per_atom": 43}, "notes_on_the_results": {"notes": ["By their coarse meshes of k-points, the list's energies can be several meV off.", "Spins are opposed in all of the Ni–Ni pairs at 3.71 Å and in all at 5.05 Å. The spins form alternating (001) layers, 3.3 Å apart.", "This is the lowest state found from 11 collinear starts. The list's distances and energies, per Ni, are from rougher runs with fewer k-points, on the structure relaxed from parallel spins. With the two compared states relaxed and with the full k-points, this state lies 24 meV per Ni below parallel spins. The list leaves out further states, from −11.4 up.", "The electrons with a U may settle in several states, and this is the lowest that a search found in this cell. A run that starts from free atoms' orbitals, with high parallel spins, ends instead in another insulating state with moments of 2.2 μB. That lies 9 meV per atom above the lowest state that a search of the orbitals finds, with both on a starting guess that a learned potential had relaxed and DFT hadn't."]}}